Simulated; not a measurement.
{"formula": "Zr2WO4(PO4)2", "space_group": "Pbcn", "property": "point defect", "of": {"defect": "interstitial O"}, "method": {"name": "HSE06 supercell at one k-point, with the atoms held where r²SCAN left them after a search in PBEsol, and corrected for its size", "program": "VASP 6.6.1, with our DFT code for the band gap and the permittivities, and pydefect 0.10.1 for the correction"}, "notes": ["Charges from +2 to −2 were calculated, in a supercell of 68 atoms whose images lie 9.2 Å apart. There, at one mean-value k-point, away from Γ, VASP relaxed 18 defect structures with PBEsol, and then, with r²SCAN, the best at each charge that the defect held. A relaxation stops, often at its first step in the second functional, once it is predicted to gain under 4 meV more in the first or 8 meV in the second, and that gain is counted. One that runs out of steps may have up to 50 meV left. The size correction (after Kumagai and Oba) uses a static permittivity of 8.0 to 9.4 by axis.", "Only its likeliest places were calculated, so a lower one may have been missed.", "The remaining notes are on the crystal's structure and ground state.", "In a wide-gap oxide of Ti, V, Nb, Ta, Mo or W, the gap in r²SCAN is typically 0 to 15% below the measured edge of absorption, by our tests."], "caution": "Some of these results are doubtful; see the notes after them.", "values": {"stable_charges": null, "transition_levels": null}, "structure": {"cell": {"a": 12.385, "b": 9.23, "c": 9.407}, "sites": [["Zr", "8d", 0.1307, 0.226, 0.0479], ["W", "4c", 0, 0.5384, 0.25], ["P", "8d", 0.1433, 0.1169, 0.3947], ["O", "8d", 0.0279, 0.1698, 0.4168], ["O", "8d", 0.0701, 0.3503, 0.8727], ["O", "8d", 0.0939, 0.4263, 0.1602], ["O", "8d", 0.1517, 0.0449, 0.9289], ["O", "8d", 0.1764, 0.1412, 0.239], ["O", "8d", 0.2192, 0.2008, 0.4935]], "relaxed_in": "r²SCAN", "starting_structure": "a calculated one from the Materials Project"}, "ground_state": {"method": "r²SCAN", "program": "our DFT code", "energy_above_hull_meV_per_atom": 5, "magnetic_order": "none"}, "notes_on_the_results": {"notes": ["VASP then ran HSE06 on five of the defect's structures and on the perfect cell, with the atoms held. Those are the states that were stable in r²SCAN or might become so, and the hybrid hasn't tested any other charge. The valence-band top is the perfect cell's highest level, moved by r²SCAN's step from its k-point to the true top, and the gap of 5.3 eV is HSE06's by our DFT code. These values leave out spin–orbit coupling, which narrows the ground state's gap by 0.02 eV.", "Its levels in HSE06 aren't settled, since not every run finished soundly.", "Counting from the valence-band top, the study from r²SCAN's energies, in the same gap, has (+1/0) at 1.16 eV; (0/−1) at 2.66 eV; (−1/−2) at 2.97 eV.", "These further numbers aren't settled. By HSE06's own states, at +1, 0, −1 and −2, (+1/0) lies 1.24 eV above the valence-band top, (0/−1) lies 2.37 eV below the conduction-band bottom and (−1/−2) lies 2.29 eV below the conduction-band bottom."], "on_the_method": {"known_error": "This sort of defect wasn't checked systematically, but donors' levels deeper than 0.1 eV were 0.3 eV from measured ones on average, and anion vacancies' 0.5 eV."}}, "run_times": {"this_property": ["Our DFT code, HSE06 single point with band energies (68 atoms, 4 k-points, bands at 3 k-points): 6.5 min on 32 vCPUs (AMD EPYC).", "Our DFT code, r²SCAN single point with band energies (68 atoms, 24 k-points, bands at 4 k-points): 24 s on 16 vCPUs (AMD EPYC).", "Our DFT code, r²SCAN DFPT Γ-point phonons, permittivity and Born charges with their ground state (68 atoms, 8 k-points, further k-points of its own for the field's response): 4.9 min on 16 vCPUs (AMD EPYC).", "pydefect, finite-size charge corrections, 18 runs: 2 to 3 s each on 4 vCPUs (AMD EPYC), summing to 46 s.", "Its runs, timed or not, include those on the perfect crystal, and the semilocal search for the defect's structures."]}}